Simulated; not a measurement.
{"formula": "Y6MgTe8", "space_group": "Fm-3m", "property": "band gap", "method": {"name": "HSE06, without phonons or spin–orbit coupling, but for the values that name the coupling", "program": "dft", "known_error": "In our tests HSE06 closed several narrow gaps, of up to 0.3 eV, and an optical one of 0.75 eV. A zero can also be false where the real crystal has a lower symmetry."}, "notes": ["The calculation keeps the crystal's symmetry, so it could miss a gap that needs orbitals or charges to order, or atoms to pair."], "values": {"band_gap_eV": 0.0, "band_gap_with_spin_orbit_eV": 0.0}, "structure": {"cell": {"a": 12.23}, "sites": [["Y", "24d", 0, 0.25, 0.25], ["Mg", "4a", 0, 0, 0], ["Te", "8c", 0.25, 0.25, 0.25], ["Te", "24e", 0.2465, 0, 0]], "relaxed_in": "r²SCAN+rVV10", "starting_structure": "a calculated one from the Alexandria database"}, "ground_state": {"method": "r²SCAN+rVV10", "program": "dft", "energy_above_hull_meV_per_atom": 35, "band_gap_eV": 0.0, "band_gap_with_spin_orbit_eV": 0.0, "magnetic_order": "none"}, "notes_on_the_results": {"notes": ["When HSE06 is made self-consistent with spin–orbit coupling, there is still no gap."]}, "run_times": {"this_property": ["HSE06 single point with band energies (15 atoms, 4×4×4 k-mesh, bands at 3 k-points): 47 s on 16 vCPUs (AMD EPYC).", "r²SCAN+SOC single point with band energies (15 atoms, 4×4×4 k-mesh, with a search for the band edges over many further k-points): 13 s on 16 vCPUs (AMD EPYC).", "HSE06+SOC single point with band energies (15 atoms, 4×4×4 k-mesh, bands at 2 k-points): 8.2 min on 16 vCPUs (AMD EPYC).", "r²SCAN single point, 2 runs (15 atoms): 9 s (3×3×3 k-mesh) and 20 s (6×6×6 k-mesh) on 4 vCPUs (AMD EPYC).", "r²SCAN single point with band energies (15 atoms, 5×5×5 k-mesh, bands at 29 k-points): 10 s on 16 vCPUs (AMD EPYC).", "Together these used 2.5 vCPU-hours."]}}